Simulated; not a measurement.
{"formula": "MgMnV(PO4)2F2", "space_group": "P-1", "property": "magnetic ordering temperature, exchange couplings and magnons", "method": {"name": "r²SCAN+U (U = 1.7 eV on Mn and 1 eV on V) fit to collinear orders' energies, with a classical Monte Carlo", "program": "The DFT code and UppASD 6.0.2", "known_error": "On oxides and fluorides with a U it was mostly too low, and came within a quarter of the measured ordering temperature for 7 of 9 in our first test but only 1 of 11 in a second, where it gave 0.1 to 2 times the measured one, and it was far too high for a ferromagnetic iodide."}, "notes": ["These values belong to the calculated collinear order, which may well not be the real one, and another order would have others.", "The couplings are from the energies of collinear orders, with the relaxed crystal held. 27 runs were made, in cells of up to 30 atoms. The k-meshes have 60 to 120 points.", "The Curie–Weiss temperature is much rougher than an ordering temperature, and can have the wrong sign where couplings compete.", "A coupling's neighbours are the number of such pairs that an atom of its first site has, on average.", "With a U the couplings and magnons may still be too strong. Classical spins order too low, which can hide that in the temperature.", "The remaining notes are on the crystal's structure and ground state.", "In our tests on oxides, the gap in r²SCAN with a U missed measured ones by 0.5 eV on average, and was about as often too wide as too narrow.", "r²SCAN+U can choose the wrong magnetic order, or give one to a crystal that really has none."], "caution": "Some of these results are doubtful; see the notes after them.", "values": {"neel_temperature_K": 33, "mean_field_temperature_K": 63, "curie_weiss_temperature_K": 13, "model_keeps_the_order": null, "magnon_bandwidth_meV": null, "mean_spins_with_what_they_induce_μB": {"Mn": 5.0, "V": 1.0}, "chief_couplings": [{"pair": "Mn–V", "distance_Å": 3.76, "neighbours": 2, "spins": "opposed", "J_meV": -1.08}, {"pair": "Mn–V", "distance_Å": 5.13, "neighbours": 2, "spins": "opposed", "J_meV": 0.17}, {"pair": "Mn–V", "distance_Å": 5.27, "neighbours": 2, "spins": "parallel", "J_meV": 5.55}, {"pair": "Mn–V", "distance_Å": 6.37, "neighbours": 2, "spins": "parallel", "J_meV": 2.58}, {"pair": "Mn–Mn", "distance_Å": 5.2, "neighbours": 2, "spins": "parallel", "J_meV": -1.14}, {"pair": "V–V", "distance_Å": 5.37, "neighbours": 2, "spins": "opposed", "J_meV": 0.27}, {"pair": "V–V", "distance_Å": 7.34, "neighbours": 2, "spins": "parallel", "J_meV": -0.38}]}, "structure": {"cell": {"a": 5.205, "b": 5.374, "c": 7.269, "alpha": 69.09, "beta": 70.59, "gamma": 89.32}, "sites": [["Mg", "1a", 0, 0, 0], ["Mn", "1c", 0, 0.5, 0], ["V", "1f", 0.5, 0, 0.5], ["P", "2i", 0.389, 0.6331, 0.2519], ["O", "2i", 0.1764, 0.6901, 0.1443], ["O", "2i", 0.318, 0.2816, 0.9099], ["O", "2i", 0.3466, 0.3351, 0.3884], ["O", "2i", 0.346, 0.8175, 0.3823], ["F", "2i", 0.1693, 0.8909, 0.7505]], "relaxed_in": "r²SCAN+U (U = 1.7 eV on Mn and 1 eV on V)", "starting_structure": "a calculated one from the Materials Project"}, "ground_state": {"method": "r²SCAN+U", "program": "dft", "energy_above_hull_meV_per_atom": 50, "magnetic_order": "antiferromagnetic"}, "notes_on_the_results": {"notes": ["They are fitted to E = −Σ J e·e over pairs of unit vectors, so a positive J favours parallel spins. There are 16 couplings, out to 7.4 Å, which take in those of longer bonds. Of the couplings, 9 are too small to tell from none, and taken as none. The fit misses the energies by 0.16 meV per spin, where those energies span 18 meV per spin.", "All of one atom's couplings add up to: Mn +15.8, V +16.8 meV. In such a sum each counts as positive where it favours this order. In the model, parallel spins lie 1.5 meV per spin above this order, with the structure held.", "Cooled in UppASD, the model ends in a spiral or canted state, 0.02 meV per spin below this order. That gain is 0.3% of the cooled state's energy. In that state the Mn–V pairs at 3.76 Å that are opposed in this order have a mean cosine of −0.88, and the V–V pairs at 7.34 Å that are parallel in this order have a mean cosine of +0.31. The gain is under twice what the fit misses its own energies by, so it doesn't show which state is really lower.", "In a classical Monte Carlo (UppASD) the cooled state orders at 33 K, against 63 K in mean field. That state isn't the collinear order that was calculated, but is nearly level with it and has no net moment either, so its temperatures are taken for the crystal's.", "With the same couplings, quantum spins that all had one S would have mean-field and Curie–Weiss temperatures (S + 1)/S times as large as these classical ones. But the model's moments differ in size, and if the real spins do too, no such factor holds."]}, "run_times": {"this_property": ["r²SCAN+U single point, 27 runs (spin-polarised): from 14 s (15 atoms, 120 k-points) to 42 s (30 atoms, 60 k-points) on 16 vCPUs, summing to 12 min.", "UppASD, classical Heisenberg Monte Carlo temperature scan with the model's ground state and spin waves (4 spins and 22 couplings per cell, supercells of some thousands of spins): 2.3 min on 16 vCPUs (AMD EPYC).", "Together these used 3.8 vCPU-hours."]}}